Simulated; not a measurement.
{"formula": "Tb2Mn12P7", "space_group": "P-6", "property": "altermagnetism and spin splitting", "method": {"name": "r²SCAN", "program": "our DFT code", "known_error": "Its classing of a given order agreed with a second analysis for all 137 antiferromagnets in our tests, so it is as sure as the calculated order and structure."}, "notes": ["The class leaves out the moments of the 4f electrons that are held in the core, and so holds only while those have no order of their own.", "The remaining notes are on the crystal's structure and ground state.", "Tb is calculated as trivalent, with its 4f electrons held in the core, so their moment and levels are left out. Its PAW file is pslibrary's, regenerated with an added f projector that was set by agreement with VASP.", "r²SCAN can give a metal moments that are too large, or that the real one lacks, and can choose the wrong order.", "r²SCAN's large moments on Mn made several metals' volumes over 5% too large in our tests."], "caution": "The crystal's structure or ground state is in some doubt; see the notes after the results.", "structure": {"cell": {"a": 9.655, "c": 3.683}, "sites": [["Tb", "1a", 0, 0, 0], ["Tb", "1d", "1/3", "2/3", 0.5], ["Mn", "3j", 0.0984, 0.3821, 0], ["Mn", "3j", 0.392, 0.2176, 0], ["Mn", "3k", 0.0509, 0.7643, 0.5], ["Mn", "3k", 0.5361, 0.1049, 0.5], ["P", "1e", "2/3", "1/3", 0], ["P", "3j", 0.0826, 0.621, 0], ["P", "3k", 0.2492, 0.0445, 0.5]], "relaxed_in": "r²SCAN", "starting_structure": "a calculated one from the Materials Project"}, "values": {"is_altermagnet_without_4f_moments": false, "largest_spin_moment_within_a_sphere_without_4f_moments_μB": 3.74}, "ground_state": {"method": "r²SCAN", "program": "our DFT code", "energy_above_hull_meV_per_atom": 0, "magnetic_order_without_4f_moments": "antiferromagnetic"}, "notes_on_the_results": {"notes": ["In the calculated order, spins are parallel out to 2.67 Å, and opposed in all of the Mn1–Mn2 pairs at 2.68 Å and in 1/3 of the Mn1–Mn3 pairs at 2.69 Å. An element's sites are numbered as they come in the structure. The real crystal's pattern can be another.", "It isn't an altermagnet, since a translation takes one spin's atoms to the other's, which makes the two spins' bands the same at every k-point. None of the orders that were searched is one.", "The remaining notes are on the crystal's structure and ground state.", "A non-collinear magnetic order, of which none was calculated, is likely to be lower.", "In its magnetic order, a distortion strains the crystal by up to 0.2% and shifts atoms by up to 0.04 Å, which is averaged out in the structure that is given."]}}